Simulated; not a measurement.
{"material": "ZrO2 with Y on 3.12% of the cation sites and Cl on 1.56% of the anion sites, stress-free", "series": ["ZrO2 with 1 Y on cation sites and 1 X on anion sites, in a cell of 32 formula units, stress-free: the element X changes", "Fluorite oxides with 1 Y on cation sites and 1 Cl on anion sites, in a cell of 32 formula units, stress-free: the host changes", "ZrO2 with 1 X on cation sites and 1 Cl on anion sites, in a cell of 32 formula units, stress-free: the element X changes", "ZrO2 with n Y on cation sites and n Cl on anion sites, in a cell of 32 formula units, stress-free: the number n changes"], "method": "Plane-wave PAW DFT in our DFT code, with static nuclei, in a neutral periodic cell of 32 formula units, Zr31YO63Cl. Structures were searched with the learned potential PET-MAD, which also proposed the steps, and relaxed on r²SCAN+rVV10's forces at the k-point (¼, ¼, ¼). Values in r²SCAN, PBEsol and LDA are each relaxed again in that functional, on its own lattice, and HSE06's are single points on the r²SCAN+rVV10 structures. Energies, gaps and charges are taken on four k-points that include Γ, after a search for lower electronic states, which also tries spin in the main method, and in the others if the gap is narrow. A gap is between the last filled and the first empty level there, a defect's included. The smooth cutoff is centred at 570 eV, or 510 eV in HSE06. The cell's edges are free and its angles held, but for the monoclinic phase's own. The polar phase's long axis is a, its polar and spacer layers alternate along b, and its polar axis is c. Space groups are those of the pure oxides. Each phase was tested for a plateau by relaxing its atoms further, towards 0.001 eV/Å, and then its cell if they moved, and any fall of over 0.5 meV per formula unit was kept. The cations are in one fixed quasi-random arrangement. Coordinations are Hoppe's effective ones, with their weighted bond lengths. PET-MAD tried each compensating vacancy or guest anion on each site in turn, separately in each stress-free phase. The search for the tetragonal phase leans against forms in which Hf and Zr lose their eighth bond, and of two searches for a sevenfold phase, one that keeps it whole is preferred to one that half collapses. Two cells' levels are lined up by the mean electrostatic potential at their O atoms. There is no vibrational, surface or interface energy.", "known_errors": ["The checks against measurements give mean differences, for r²SCAN+rVV10 unless another method is named. Our marks were set beforehand. A value's is in brackets, and changes between compositions or stresses have to be within 50% of their size, with 80% going the right way.", "The polar phase's lattice constants, against measured ones of HfO2 with Ce, Y or Zr and of ZrO2: 0.6% off on 16 values (mark 1%). This met our marks.", "The HSE06 gap, against a film of Hf0.5Zr0.5O2: 6% too high on 1 value (mark 10%). This met our marks.", "The tetragonal phase's energy over the monoclinic's at 0 K, against the heats of that change in hot HfO2 and ZrO2: 28% too high on 2 values (mark 30%); the change is 98% off. This missed our marks.", "Whether the dopants with which one lab found a high remanent polarisation (Y, La, Sr, Ba, Nd, Sm and Er) favour polar over monoclinic HfO2, at 6.25%, more than those with a low one (Al, Ga, In, Mg, Co and Ni): 42 of 42 pairs go the right way. This met our marks. The order within either group wasn't tested.", "Which way HfO2's phases move with more Y, Sr, Ba, Mg or Ce, against experiment: 5 of 6 go the right way. This met our marks. The wrong one is Mg's.", "Other dopants weren't checked, nor the effects of vacancies or strain.", "VASP's r²SCAN+rVV10 differs by 6% on 23 energies (of 36 meV per formula unit on average).", "In undoped crystals, on 33 energies (of 47 meV per formula unit on average), the differences from the RPA are 6% for r²SCAN+rVV10, 33% for r²SCAN, 13% for PBEsol, 35% for LDA and 50% for HSE06.", "A doped cell's stress-free phases are searched twice, the second time harder. So a lower form may remain.", "Another quasi-random arrangement of the dopants changed 84 energies between phases by 24% on average, and 28 meV per formula unit at most."], "energy_over_the_polar_phase_meV_per_formula_unit": {"monoclinic (P2₁/c)": {"r²SCAN+rVV10": -38.7, "r²SCAN": -52.1, "PBEsol": -54.6, "LDA": -43.4, "HSE06": -62.7, "methods_agree_on_the_sign": "yes"}, "antipolar orthorhombic (Pbca)": {"r²SCAN+rVV10": -15.8, "r²SCAN": -12.1, "PBEsol": -13.2, "LDA": -15.1, "HSE06": -9.7, "methods_agree_on_the_sign": "yes"}, "tetragonal (P4₂/nmc)": {"r²SCAN+rVV10": 37.1, "r²SCAN": 35.1, "PBEsol": 34.7, "LDA": 26.4, "HSE06": 36.1, "methods_agree_on_the_sign": "yes"}}, "lowest_of_these": {"r²SCAN+rVV10": "monoclinic", "r²SCAN": "monoclinic", "PBEsol": "monoclinic", "LDA": "monoclinic", "HSE06": "monoclinic"}, "changes": {"from": "ZrO2, stress-free", "the monoclinic (P2₁/c) phase's energy over the polar phase's, in meV per formula unit": {"r²SCAN+rVV10": -4.5, "r²SCAN": -1.7, "PBEsol": -1.9, "LDA": -3.9, "HSE06": 0.0, "methods_agree_on_the_sign": "too close to tell"}, "the antipolar orthorhombic (Pbca) phase's energy over the polar phase's, in meV per formula unit": {"r²SCAN+rVV10": -2.0, "r²SCAN": -2.1, "PBEsol": -2.0, "LDA": -1.9, "HSE06": -2.3, "methods_agree_on_the_sign": "too close to tell"}, "the tetragonal (P4₂/nmc) phase's energy over the polar phase's, in meV per formula unit": {"r²SCAN+rVV10": 10.3, "r²SCAN": 4.7, "PBEsol": 8.7, "LDA": 16.3, "HSE06": 4.4, "methods_agree_on_the_sign": "yes"}, "the polar phase's gap, in eV": {"r²SCAN+rVV10": -0.15, "r²SCAN": -0.14, "PBEsol": -0.14, "LDA": -0.15, "HSE06": -0.16, "methods_agree_on_the_sign": "yes"}, "the polar phase's last filled and first empty levels, in eV": {"HSE06": [0.01, -0.15]}}, "phases": {"polar orthorhombic (Pca2₁)": {"search": "PET-MAD relaxed 91 starts, of which 91 kept this phase, and r²SCAN+rVV10 refined 13.", "r²SCAN+rVV10": {"a_b_c_A": [5.294, 5.087, 5.102], "volume_per_cation_site_A3": 34.35, "by_element": {"Y": {"coordination": 6.9, "bond_A": 2.29, "bader_charge_e": 2.26}, "Zr": {"coordination": 6.7, "bond_A": 2.149, "bader_charge_e": 2.68}, "O": {"coordination": 3.4, "bond_A": 2.15, "bader_charge_e": -1.35}, "Cl": {"coordination": 3.1, "bond_A": 2.484, "bader_charge_e": -0.69}}, "mean_anion_shifts_from_fluorite_A": {"tetragonal_along_a": 0.361, "polar_along_c": 0.295, "antipolar_along_c": 0.294}, "rms_shift_from_the_pure_phase_A": 0.1}, "r²SCAN": {"a_b_c_A": [5.31, 5.099, 5.117]}, "PBEsol": {"a_b_c_A": [5.279, 5.076, 5.089]}, "LDA": {"a_b_c_A": [5.236, 5.041, 5.048]}, "gap_eV": {"r²SCAN+rVV10": 4.25, "r²SCAN": 4.26, "PBEsol": 3.73, "LDA": 3.75, "HSE06": 5.36}, "lowest_sites_found": [{"what": "Cl", "bonded_sites": ["Zr", "Zr", "Zr"], "nearest_dopant_A": 3.4}]}, "monoclinic (P2₁/c)": {"search": "PET-MAD relaxed 91 starts, of which 90 kept this phase, and r²SCAN+rVV10 refined 15.", "r²SCAN+rVV10": {"a_b_c_A": [5.273, 5.145, 5.268], "angles_deg": [90.0, 90.0, 99.0], "volume_per_cation_site_A3": 35.3, "by_element": {"Y": {"coordination": 6.1, "bond_A": 2.258, "bader_charge_e": 2.23}, "Zr": {"coordination": 6.7, "bond_A": 2.146, "bader_charge_e": 2.68}, "O": {"coordination": 3.4, "bond_A": 2.148, "bader_charge_e": -1.34}, "Cl": {"coordination": 3.3, "bond_A": 2.54, "bader_charge_e": -0.71}}}, "r²SCAN": {"a_b_c_A": [5.31, 5.17, 5.268], "angles_deg": [90.0, 90.0, 99.3]}, "PBEsol": {"a_b_c_A": [5.278, 5.144, 5.249], "angles_deg": [90.0, 90.0, 99.5]}, "LDA": {"a_b_c_A": [5.224, 5.101, 5.216], "angles_deg": [90.0, 90.0, 99.3]}, "gap_eV": {"r²SCAN+rVV10": 4.19, "r²SCAN": 4.14, "PBEsol": 3.6, "LDA": 3.64, "HSE06": 5.26}, "last_filled_and_first_empty_levels'_shifts_from_the_polar_phase_eV": {"HSE06": [-0.07, -0.17]}, "lowest_sites_found": [{"what": "Cl", "bonded_sites": ["Y", "Zr", "Zr"], "nearest_dopant_A": 2.1}]}, "antipolar orthorhombic (Pbca)": {"search": "PET-MAD relaxed 91 starts, of which 91 kept this phase, and r²SCAN+rVV10 refined 14.", "r²SCAN+rVV10": {"a_b_c_A": [5.281, 5.06, 5.106], "volume_per_cation_site_A3": 34.11, "by_element": {"Y": {"coordination": 6.9, "bond_A": 2.288, "bader_charge_e": 2.26}, "Zr": {"coordination": 6.7, "bond_A": 2.151, "bader_charge_e": 2.68}, "O": {"coordination": 3.4, "bond_A": 2.151, "bader_charge_e": -1.34}, "Cl": {"coordination": 3.2, "bond_A": 2.499, "bader_charge_e": -0.7}}}, "r²SCAN": {"a_b_c_A": [5.291, 5.073, 5.121]}, "PBEsol": {"a_b_c_A": [5.269, 5.049, 5.093]}, "LDA": {"a_b_c_A": [5.231, 5.012, 5.052]}, "gap_eV": {"r²SCAN+rVV10": 4.29, "r²SCAN": 4.28, "PBEsol": 3.75, "LDA": 3.77, "HSE06": 5.4}, "last_filled_and_first_empty_levels'_shifts_from_the_polar_phase_eV": {"HSE06": [-0.12, -0.08]}, "lowest_sites_found": [{"what": "Cl", "bonded_sites": ["Zr", "Zr", "Zr"], "nearest_dopant_A": 3.7}]}, "tetragonal (P4₂/nmc)": {"search": "PET-MAD relaxed 91 starts, of which 91 kept this phase, and r²SCAN+rVV10 refined 15.", "r²SCAN+rVV10": {"a_b_c_A": [5.248, 5.118, 5.116], "volume_per_cation_site_A3": 34.36, "by_element": {"Y": {"coordination": 7.6, "bond_A": 2.309, "bader_charge_e": 2.26}, "Zr": {"coordination": 6.4, "bond_A": 2.145, "bader_charge_e": 2.69}, "O": {"coordination": 3.2, "bond_A": 2.149, "bader_charge_e": -1.35}, "Cl": {"coordination": 3.5, "bond_A": 2.531, "bader_charge_e": -0.7}}, "rms_shift_from_the_pure_phase_A": 0.19, "share_of_Hf_and_Zr_with_eight_bonds_of_those_that_vacancies_allow": 0.74}, "r²SCAN": {"a_b_c_A": [5.291, 5.143, 5.133]}, "PBEsol": {"a_b_c_A": [5.227, 5.106, 5.104]}, "LDA": {"a_b_c_A": [5.156, 5.067, 5.064]}, "gap_eV": {"r²SCAN+rVV10": 4.45, "r²SCAN": 4.51, "PBEsol": 3.91, "LDA": 3.89, "HSE06": 5.57}, "last_filled_and_first_empty_levels'_shifts_from_the_polar_phase_eV": {"HSE06": [-0.03, 0.18]}, "lowest_sites_found": [{"what": "Cl", "bonded_sites": ["Zr", "Zr", "Zr", "Zr"], "nearest_dopant_A": 6.5}]}, "non-polar orthorhombic (Pbcn)": {"search": "PET-MAD relaxed 91 starts, of which 91 kept this phase, and r²SCAN+rVV10 refined 14.", "not_found": "In r²SCAN+rVV10 it relaxed to a structure nearer to the polar phase. It ended 0.10 Å rms from the pure polar phase, with 0 atoms over 0.7 Å from its sites, and 2% of the way to another variant of it. That end lies at +0.5 meV per formula unit from the polar phase."}}, "r²SCAN+rVV10_structure_of_the_polar_phase": {"cell_A": [[10.589, 0.0, 0.0], [0.0, 10.175, 0.0], [0.0, 0.0, 10.203]], "fractional_positions": {"Y": "0.0147 0.0030 0.9972", "Zr": "0.0131 0.0203 0.4801; 0.9822 0.2431 0.2427; 0.9873 0.2388 0.7486; 0.0151 0.5025 0.0079; 0.0161 0.5073 0.4976; 0.9840 0.7436 0.2521; 0.9688 0.7039 0.7611; 0.2361 0.0113 0.2490; 0.2549 0.0213 0.7559; 0.2652 0.2438 0.0022; 0.2670 0.2450 0.5004; 0.2364 0.5119 0.2514; 0.2343 0.5075 0.7521; 0.2660 0.7432 0.0015; 0.2635 0.7452 0.5023; 0.5182 0.0077 0.0020; 0.5170 0.0095 0.4993; 0.4846 0.2436 0.2504; 0.4899 0.2447 0.7533; 0.5151 0.5092 0.0021; 0.5130 0.5129 0.4976; 0.4843 0.7435 0.2508; 0.4836 0.7416 0.7506; 0.7341 0.0110 0.2467; 0.7347 0.0054 0.7479; 0.7661 0.2395 0.9962; 0.7650 0.2438 0.5000; 0.7353 0.5100 0.2514; 0.7261 0.5018 0.7467; 0.7643 0.7405 0.0019; 0.7637 0.7435 0.5013", "O": "0.1355 0.1482 0.1257; 0.1178 0.1526 0.3696; 0.1381 0.1408 0.6193; 0.1294 0.1531 0.8681; 0.0680 0.4130 0.1856; 0.1850 0.4135 0.4338; 0.0648 0.4102 0.6818; 0.1857 0.4123 0.9361; 0.1352 0.6462 0.1280; 0.1158 0.6462 0.3778; 0.1285 0.6447 0.6285; 0.1128 0.6360 0.8792; 0.0687 0.9124 0.1977; 0.1833 0.9150 0.4369; 0.1987 0.9108 0.9316; 0.3850 0.1078 0.1274; 0.3662 0.1079 0.3782; 0.3910 0.1120 0.6278; 0.3754 0.1101 0.8806; 0.3175 0.3438 0.1826; 0.4336 0.3434 0.4297; 0.3156 0.3397 0.6836; 0.4332 0.3436 0.9301; 0.3855 0.6078 0.1272; 0.3652 0.6101 0.3765; 0.3803 0.6076 0.6261; 0.3643 0.6085 0.8757; 0.3186 0.8423 0.1814; 0.4326 0.8422 0.4310; 0.3154 0.8450 0.6804; 0.4392 0.8396 0.9310; 0.6328 0.1461 0.1245; 0.6164 0.1455 0.3751; 0.6370 0.1431 0.6253; 0.6173 0.1405 0.8745; 0.5675 0.4105 0.1810; 0.6831 0.4125 0.4315; 0.5632 0.4094 0.6751; 0.6778 0.4037 0.9255; 0.6340 0.6430 0.1277; 0.6152 0.6464 0.3760; 0.6286 0.6440 0.6248; 0.6147 0.6416 0.8755; 0.5680 0.9106 0.1813; 0.6839 0.9119 0.4313; 0.5649 0.9103 0.6804; 0.6865 0.9108 0.9318; 0.8770 0.1108 0.1250; 0.8658 0.1109 0.3695; 0.8860 0.1074 0.6163; 0.8633 0.1087 0.8663; 0.8180 0.3469 0.1749; 0.9328 0.3418 0.4277; 0.8149 0.3360 0.6823; 0.9384 0.3338 0.9339; 0.8841 0.6075 0.1280; 0.8659 0.6099 0.3770; 0.8740 0.5924 0.6235; 0.8597 0.5859 0.8792; 0.8171 0.8430 0.1799; 0.9316 0.8442 0.4333; 0.8107 0.8287 0.6852; 0.9301 0.8157 0.9323", "Cl": "0.0490 0.9186 0.7050"}}, "run_times": ["one phase's search with PET-MAD, and its r²SCAN+rVV10 relaxations in our DFT code, 10 runs (96 atoms): 359 to 2,484 s each on 8 vCPUs (AMD EPYC, AMD EPYC 9755, Intel Xeon).", "tighter r²SCAN+rVV10 relaxations of the phases in our DFT code, 4 runs (96 atoms): 53 to 76 s each on 8 vCPUs (AMD EPYC 9755).", "r²SCAN+rVV10 single points in our DFT code, with a search for lower electronic states and Bader charges (96 atoms): 1,921 s on 8 vCPUs (AMD EPYC 9755).", "the phases, bands and saddle relaxed again in r²SCAN, in our DFT code, with steps from PET-MAD (96 atoms): 1,944 s on 8 vCPUs (AMD EPYC 9755).", "tighter r²SCAN relaxations of the phases in our DFT code (96 atoms): 240 s on 8 vCPUs (AMD EPYC 9755).", "r²SCAN single points in our DFT code, with a search for lower electronic states (96 atoms): 693 s on 8 vCPUs (AMD EPYC 9755).", "the phases, bands and saddle relaxed again in PBEsol, in our DFT code, with steps from PET-MAD (96 atoms): 1,077 s on 8 vCPUs (AMD EPYC 9755).", "tighter PBEsol relaxations of the phases in our DFT code (96 atoms): 166 s on 8 vCPUs (AMD EPYC 9755).", "PBEsol single points in our DFT code, with a search for lower electronic states (96 atoms): 169 s on 8 vCPUs (AMD EPYC 9755).", "the phases, bands and saddle relaxed again in LDA, in our DFT code, with steps from PET-MAD (96 atoms): 2,137 s on 8 vCPUs (AMD EPYC 9755).", "tighter LDA relaxations of the phases in our DFT code (96 atoms): 168 s on 8 vCPUs (AMD EPYC 9755).", "LDA single points in our DFT code, with a search for lower electronic states (96 atoms): 138 s on 8 vCPUs (AMD EPYC 9755).", "HSE06 single points in our DFT code, with a search for lower electronic states, 2 runs (96 atoms): 60 to 73 s each on one H100.", "r²SCAN+rVV10 single points in our DFT code, with a search for lower electronic states (96 atoms): 154 s on 8 vCPUs (AMD EPYC 9755)."]}